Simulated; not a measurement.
{"title": "First ligand exchange, on hydroxylated monoclinic ZrO₂(-111), with 2.3 terminal OH, 2.3 bridging OH and 2.3 H₂O per nm²: TiCl₄ binds at O–H and loses Cl as HCl", "sort": "first ligand exchange", "process": "Steps of this sort occur in a precursor's half-cycle of atomic layer deposition. These molecules and this surface are one of many combinations that were calculated for comparison, and need not be a working process.", "equation": "O–H* + TiCl₄ → O–TiCl₃* + HCl", "notation": "A star marks what is bound to the surface.", "surface": "hydroxylated monoclinic ZrO₂(-111), with 2.3 terminal OH, 2.3 bridging OH and 2.3 H₂O per nm²", "molecules": ["TiCl₄, titanium tetrachloride", "HCl, hydrogen chloride"], "series": [{"series": "on several surfaces: TiCl₄ binds at X–H and loses Cl as HCl", "what_changes": "the surface", "here": "hydroxylated monoclinic ZrO₂(-111), with 2.3 terminal OH, 2.3 bridging OH and 2.3 H₂O per nm²"}, {"series": "on hydroxylated monoclinic ZrO₂(-111), with 2.3 terminal OH, 2.3 bridging OH and 2.3 H₂O per nm²: MCl₄ binds at O–H and loses Cl as HCl", "what_changes": "the central atom M", "here": "Ti"}, {"series": "on hydroxylated monoclinic ZrO₂(-111), with 2.3 terminal OH, 2.3 bridging OH and 2.3 H₂O per nm²: TiL₄ binds at O–H and loses L as HL", "what_changes": "the ligand L", "here": "Cl"}], "method": {"slab": "The slab was cut from the bulk crystal, with 3 trilayers, of which the lowest is held. Water was partly split on it, at places that were sought with the learned potential PET-MAD and ranked in r²SCAN+rVV10. Its back has the same ending, which is held too. The cell has r²SCAN+rVV10's own lattice constants. For this record DFT relaxed all but the 54 held atoms of the slab's 144 (Zr₃₆H₂₄O₈₄), in a periodic cell of 11.97 by 12.18 Å at 114° (1.33 nm²) that is 27.5 Å high. Any DFT that went into making the slab beforehand, as for its lattice constants, was done in our DFT code, another plane-wave PAW code.", "dft": "Plane-wave PAW DFT in VASP 6.6.1, with a cutoff of 500 eV, the Γ point alone, Gaussian smearing of 0.01 eV and a dipole correction. Each gas is one molecule in a box, at the same cutoff. The PAW datasets are VASP's Cl_h, H_GW, O_GW_new, Ti_sv_GW and Zr_sv_GW, whose projectors are applied in real space on slabs. Structures were converged on r²SCAN+rVV10's own forces, to 0.03 eV/Å unless a doubt says otherwise, by our optimiser, in which a learned potential only chooses the next point. Each energy is then a single point from a fresh start, with its total moment held at a whole number. Where a closed shell on a slab had orbitals that polarise easily, or a narrow gap, a start with opposed moments was tried too, and a triplet if that won, if the gap was narrow or, in r²SCAN+rVV10, if one atom had filled and empty levels close together. A molecule with a small gap was tried at other total moments. Other methods began from r²SCAN+rVV10's moments, and on a slab kept an open shell's total. The lowest state is given, and that search can miss a lower one. The values in HSE06-D3(BJ), rev-vdW-DF2 and RPBE are such single points on r²SCAN+rVV10's structures, and not those methods' own minima or saddles. RPBE has no dispersion term, so can put a state that dispersion binds, as it does a large adsorbed molecule, far too high. Short launches in RPBE start each run, seed its spins, and print the charges of r²SCAN+rVV10's orbitals, which they then hold still. Their energies and forces, of which VASP can warn, aren't used.", "search": "Paths were searched with the potential PET-MAD (PET-MAD-S 1.6, learned from r²SCAN without spin), with D3(BJ) added. From 30 choices of reacting atoms it relaxed 224 poses with the bonds half made, tried to climb from 32 of them to saddles, and drove the bonds from 20 other starts, and found 5 paths, repeats included. The choices were of these sorts: at an OH₂ bonded to one Zr, with that group's own hydrogen; at an OH bonded to one Zr, with that group's own hydrogen; at an OH bonded to two Zr, with that group's own hydrogen; at an OH₂ bonded to one Zr, with the proton of a neighbour, an OH bonded to one Zr; at an OH bonded to two Zr, with the proton of a neighbour, an OH bonded to one Zr; at an OH bonded to one Zr, with the proton of a neighbour, an OH₂ bonded to one Zr; at an OH bonded to one Zr, with the proton of a neighbour, an OH bonded to two Zr; at an OH bonded to one Zr, with that group's own hydrogen, from a start that also touches an OH₂ bonded to one Zr; and 4 more. A second learned potential made 161 further searches for saddles and relaxed 200 poses of the adsorbed gas. 6 of the lowest paths were then tried in DFT. Each saddle has a negative curvature in DFT, and was followed down on both sides. A lower path, or another reaction altogether, may exist. Any barrier between the gas and the path's start wasn't searched for in DFT.", "zero_point_terms": "They are harmonic, from the vibrations of 9 atoms at and around the reacting bonds, with all the others held. Each is for r²SCAN+rVV10's own states, and needn't suit a method whose value is between others. DFT's are from central differences of 0.03 Å, which soften the turning of an X–H, so that a free H₂'s or HF's reads up to about 200i cm⁻¹. "}, "known_errors": ["This sort of step missed our check against measurements. Against 4 measured apparent activation energies, of silanes with silica's OH and of water with Al–CH₃, with zero-point terms added, r²SCAN+rVV10 was off by 0.27 eV on average (31% of their mean size), and too low in 2. On the same structures the error was 0.26 eV (30%) in HSE06-D3(BJ), 0.28 eV (33%) in rev-vdW-DF2, 0.48 eV (56%) in RPBE. Of 5 differences over 0.3 eV between those cases, r²SCAN+rVV10 had the right sign in 3, and was off by 0.45 eV (55%) on average. One reference was measured in supercritical CO₂, and one is our slope through two measured rates. No barrier of a metal precursor, or on a nitride, was checked. As a rough test of energies, one molecule's ligand exchanges in r²SCAN+rVV10 released this share of a whole cycle's measured heat, which includes the film's condensation: 72% for Al₂O₃. These checks, and any counts of repeated searches, are from calculations in our DFT code, another code. On our DFT code's structures for 81 cases, VASP's barriers and energies differed from that code's by a mean 0.016 eV in r²SCAN+rVV10 (1.4% of their mean size), by 0.009 eV or less in HSE06-D3(BJ) and RPBE (under 1%), and by 0.031 eV in rev-vdW-DF2 (3%). In the 38 quickest of 64 cases that were repeated whole, r²SCAN+rVV10's values differed by a median 0.013 eV (1%). But three of those searches ended with another path or site, and had values up to fourfold, or 1.5 eV, apart.", "In 97 random steps of this kind, searched with one potential, a second search with twice the tries found a path more than 0.1 eV lower, or one with no barrier, in 16, where barriers averaged 0.9 eV. Three slower ones hadn't ended, and neither search can find a mechanism that wasn't among its routes.", "In our DFT code, a finer k-mesh moved barriers and reaction energies by under 0.01 eV on average (under 1%), and by 0.17 eV at most.", "Energies are electronic ones, extrapolated to no smearing, with no zero-point, thermal or entropy terms and no spin–orbit coupling. They hold for this slab and coverage, and the slab's size wasn't varied for this case."], "doubts": ["Some of these results are doubtful; see the notes after them."], "reacting_bonds": {"site_and_mechanism": "at an OH₂ bonded to one Zr, with that group's own hydrogen", "bonds_to_form": ["H141–Cl147", "Ti145–O135"], "bonds_to_break": ["O135–H141"], "bonds_free_to_break_or_stay": ["Ti145–Cl147"]}, "outcome": "Two saddles were found on the path.", "values": [{"quantity": "barrier", "definition": "The energy of saddle 1 less that of the path's start. It's the path's largest rise from a minimum to a later saddle.", "eV": {"r²SCAN+rVV10": 0.96, "HSE06-D3(BJ)": 0.91, "rev-vdW-DF2": 0.82, "RPBE": 0.55}, "agreement": "The slab's 3 methods with dispersion span 0.14 eV, or 15% of r²SCAN+rVV10's value.", "zero_point_term_to_add_eV": {"r²SCAN+rVV10": -0.05}}, {"quantity": "saddle's energy from the gas", "definition": "The energy of saddle 1 less that of the reactants apart. It's negative where the saddle lies below the gas's level.", "eV": {"r²SCAN+rVV10": -1.28, "HSE06-D3(BJ)": -1.54, "rev-vdW-DF2": -0.94, "RPBE": 0.69}, "agreement": "The slab's 3 methods with dispersion agree on the sign, and span 0.60 eV, or 47% of r²SCAN+rVV10's value. RPBE, without dispersion, has the opposite sign to r²SCAN+rVV10.", "zero_point_term_to_add_eV": {"r²SCAN+rVV10": -0.01}}, {"quantity": "reverse barrier, out of an earlier well", "definition": "The energy of saddle 1 less that of intermediate 1. It's the largest such rise on the way back from the path's end. Intermediate 1 comes before the step's own change is complete, and from the path's end back to it the largest rise is only 0.04 eV in r²SCAN+rVV10.", "eV": {"r²SCAN+rVV10": 0.94, "HSE06-D3(BJ)": 1.01, "rev-vdW-DF2": 0.86, "RPBE": 0.76}, "agreement": "The slab's 3 methods with dispersion span 0.15 eV, or 16% of r²SCAN+rVV10's value.", "zero_point_term_to_add_eV": {"r²SCAN+rVV10": -0.04}}, {"quantity": "largest rise", "definition": "Each method's own largest rise from one state to a later one, between the reactants and the products, among the states that it calculated. In r²SCAN+rVV10 it's from the path's start to saddle 1.", "eV": {"r²SCAN+rVV10": 0.96, "HSE06-D3(BJ)": 0.94, "rev-vdW-DF2": 0.82, "RPBE": 0.69}, "agreement": "The slab's 3 methods with dispersion span 0.14 eV, or 15% of r²SCAN+rVV10's value.", "zero_point_term_to_add_eV": {"r²SCAN+rVV10": -0.05}}, {"quantity": "adsorption energy", "definition": "The energy of the path's start less that of the reactants apart. It's negative where the gas binds. The value includes a change of the surface's own, in which O135–H136 parted. Only places near the reacting sites were searched.", "eV": {"r²SCAN+rVV10": -2.24, "HSE06-D3(BJ)": -2.44, "rev-vdW-DF2": -1.77, "RPBE": 0.14}, "agreement": "The slab's 3 methods with dispersion agree on the sign, and span 0.67 eV, or 30% of r²SCAN+rVV10's value. RPBE, without dispersion, has the opposite sign to r²SCAN+rVV10.", "zero_point_term_to_add_eV": {"r²SCAN+rVV10": 0.04}}, {"quantity": "reaction energy", "definition": "The energy of the products apart less that of the reactants apart. It's negative where the step releases energy. The surface after was relaxed from this path's end, and may not be in its lowest form.", "eV": {"r²SCAN+rVV10": -1.36, "HSE06-D3(BJ)": -1.6, "rev-vdW-DF2": -1.05, "RPBE": 0.21}, "agreement": "The slab's 3 methods with dispersion agree on the sign, and span 0.55 eV, or 40% of r²SCAN+rVV10's value. RPBE, without dispersion, has the opposite sign to r²SCAN+rVV10.", "zero_point_term_to_add_eV": {"r²SCAN+rVV10": -0.11}}, {"quantity": "reaction energy to the lowest product found", "definition": "The same equation's energy, to the lowest product found, which DFT relaxed from a like state that this or another case had reached on the same face. This case's series take this value. Its route or site, before it relaxed: with a proton also moved between the face's own O atoms, which the equation doesn't show. In it O135 is bonded to Ti145 and Zr114; Ti145 is bonded to O135, O120, Cl146, Cl149, O126 and Cl148.", "eV": {"r²SCAN+rVV10": -1.5, "HSE06-D3(BJ)": -1.77, "rev-vdW-DF2": -1.15, "RPBE": 0.24}, "agreement": "The slab's 3 methods with dispersion agree on the sign, and span 0.62 eV, or 41% of r²SCAN+rVV10's value. RPBE, without dispersion, has the opposite sign to r²SCAN+rVV10."}, {"quantity": "reaction energy before anything leaves", "definition": "The energy of the path's end less that of the reactants apart.", "eV": {"r²SCAN+rVV10": -1.86, "HSE06-D3(BJ)": -2.11, "rev-vdW-DF2": -1.49, "RPBE": 0.25}, "agreement": "The slab's 3 methods with dispersion agree on the sign, and span 0.62 eV, or 33% of r²SCAN+rVV10's value. RPBE, without dispersion, has the opposite sign to r²SCAN+rVV10.", "zero_point_term_to_add_eV": {"r²SCAN+rVV10": -0.06}}, {"quantity": "desorption energy of what leaves", "definition": "The energy of the products apart less that of the path's end. It includes the surface's relaxation afterwards, and no barrier to it was searched for.", "eV": {"r²SCAN+rVV10": 0.5, "HSE06-D3(BJ)": 0.51, "rev-vdW-DF2": 0.45, "RPBE": -0.04}, "agreement": "The slab's 3 methods with dispersion agree on the sign, and span 0.06 eV, or 12% of r²SCAN+rVV10's value. RPBE, without dispersion, has the opposite sign to r²SCAN+rVV10.", "zero_point_term_to_add_eV": {"r²SCAN+rVV10": -0.05}}], "rate_constants": {"about": "log₁₀ of rates in s⁻¹ over one saddle at one site, by harmonic transition-state theory. Each takes its method's energies, and r²SCAN+rVV10's quantum vibrations of the atoms that the zero-point terms cover, with those under 50 cm⁻¹ raised to that. The spread is that of the methods with dispersion. It isn't the whole error, since tunnelling, other paths, anharmonic motion and the other atoms' entropy are left out. None is given where a barrier is too low for the theory, or from a molecule that the method binds by under 3kT. They haven't been checked against measurements, and aren't rates of growth or etching.", "tables": [{"of": "From the path's start over saddle 1. The molecule can desorb instead, so this doesn't rank gases by how readily they react.", "rates": [{"celsius": 100, "log10_per_second": {"r²SCAN+rVV10": 0.2, "HSE06-D3(BJ)": 0.9, "rev-vdW-DF2": 2.1, "RPBE": null}, "spread_in_decades": 1.9}, {"celsius": 200, "log10_per_second": {"r²SCAN+rVV10": 2.8, "HSE06-D3(BJ)": 3.4, "rev-vdW-DF2": 4.3, "RPBE": null}, "spread_in_decades": 1.5}, {"celsius": 300, "log10_per_second": {"r²SCAN+rVV10": 4.5, "HSE06-D3(BJ)": 5.0, "rev-vdW-DF2": 5.7, "RPBE": null}, "spread_in_decades": 1.2}, {"celsius": 400, "log10_per_second": {"r²SCAN+rVV10": 5.7, "HSE06-D3(BJ)": 6.1, "rev-vdW-DF2": 6.7, "RPBE": null}, "spread_in_decades": 1.0}]}, {"of": "Backwards from intermediate 1 over saddle 1.", "rates": [{"celsius": 100, "log10_per_second": {"r²SCAN+rVV10": 0.1, "HSE06-D3(BJ)": -0.8, "rev-vdW-DF2": 1.2, "RPBE": 2.5}, "spread_in_decades": 2.0}, {"celsius": 200, "log10_per_second": {"r²SCAN+rVV10": 2.7, "HSE06-D3(BJ)": 1.9, "rev-vdW-DF2": 3.5, "RPBE": 4.5}, "spread_in_decades": 1.6}, {"celsius": 300, "log10_per_second": {"r²SCAN+rVV10": 4.3, "HSE06-D3(BJ)": 3.7, "rev-vdW-DF2": 5.0, "RPBE": 5.9}, "spread_in_decades": 1.3}, {"celsius": 400, "log10_per_second": {"r²SCAN+rVV10": 5.5, "HSE06-D3(BJ)": 5.0, "rev-vdW-DF2": 6.1, "RPBE": null}, "spread_in_decades": 1.1}]}]}, "notes": ["HSE06-D3(BJ)'s exact exchange is on VASP's coarser grid (PRECFOCK = Fast). "], "states": {"about": "All of these are r²SCAN+rVV10's, unless a key names another method. An atom's number is its place in the cell, and a bonded neighbour is any atom within about 1.3 times the sum of the covalent radii, which at a saddle can be a mere contact. Energies count from the surface before the step, with any arriving gas far away. An imaginary wavenumber is from DFT's curvature along a direction that the optimiser's model gave, so its size is roughly a lower limit. Stiff vibrations are the harmonic ones above 1300 cm⁻¹, of the atoms around the reacting bonds alone. A slab's gap and edges are those of the whole thin slab at its k-points, surface states and underside included, so they aren't the material's own. Where a molecule has no bound empty level, its LUMO is a state of its box. The dipole is the whole cell's, and is positive where its positive end is on top. Bader's charges are from VASP's smooth valence density, in basins that critic2 found, and in tests lay up to 0.23 e from those of our DFT code (about 6% of Si's, and 10% of H's). ", "in_order": [{"state": "the surface before the step", "is": "a minimum", "lengths_Å": {"O135–H141": 0.97}, "stiff_vibrations_per_cm": [1654, 2917, 3721], "bonded_neighbours_Å": {"O135": "H141 0.97, H136 1.01, Zr114 2.32", "H141": "O135 0.97"}, "bader_charges_e": {"O135": -1.33, "H141": 0.66}, "gap_eV": {"r²SCAN+rVV10": 4.48, "HSE06-D3(BJ)": 5.58}, "band_edges_from_the_vacuum_eV": {"r²SCAN+rVV10": {"highest_filled": -6.65, "lowest_empty": -2.17}, "HSE06-D3(BJ)": {"highest_filled": -7.37, "lowest_empty": -1.79}}, "dipole_e_Å": -0.01}, {"state": "the arriving gas", "is": "a molecule of TiCl₄", "lengths_Å": {"Ti145–Cl147": 2.17}, "bonded_neighbours_Å": {"Ti145": "Cl149 2.17, Cl148 2.17, Cl146 2.17, Cl147 2.17", "Cl147": "Ti145 2.17"}, "bader_charges_e": {"Ti145": 2.01, "Cl147": -0.5}, "homo_lumo_gap_eV": {"r²SCAN+rVV10": 4.08, "HSE06-D3(BJ)": 5.12}}, {"state": "the path's start", "is": "a minimum", "energy_eV": -2.24, "lengths_Å": {"H141–Cl147": 2.93, "Ti145–O135": 2.05, "O135–H141": 0.97, "Ti145–Cl147": 2.35}, "stiff_vibrations_per_cm": [3087, 3749], "bonded_neighbours_Å": {"O135": "H141 0.97, Ti145 2.05, Zr114 2.23", "H141": "O135 0.97", "Ti145": "O122 1.96, O135 2.05, Cl149 2.27, Cl146 2.27, Cl147 2.35, Cl148 2.44", "Cl147": "Ti145 2.35"}, "bader_charges_e": {"O135": -1.3, "H141": 0.65, "Ti145": 2.18, "Cl147": -0.64, "sum over the atoms from the gas": -0.28}, "gap_eV": {"r²SCAN+rVV10": 2.76, "HSE06-D3(BJ)": 3.97}, "dipole_e_Å": -0.62, "other_bonds_since_the_reactants": "Zr116–Cl148, O122–Ti145 and O130–H136 formed, and O135–H136 parted"}, {"state": "saddle 1", "is": "a saddle", "energy_eV": -1.28, "lengths_Å": {"H141–Cl147": 1.81, "Ti145–O135": 1.91, "O135–H141": 1.04, "Ti145–Cl147": 3.12}, "angles_deg": {"O135–H141–Cl147": 151, "Ti145–Cl147–H141": 48, "H141–O135–Ti145": 100, "Cl147–Ti145–O135": 61}, "stiff_vibrations_per_cm": [2487, 3036], "bonded_neighbours_Å": {"O135": "H141 1.04, Ti145 1.91, Zr114 2.22", "H141": "O135 1.04", "Ti145": "O135 1.91, O122 1.96, Cl146 2.24, Cl149 2.26, Cl148 2.39", "Cl147": "none"}, "bader_charges_e": {"O135": -1.28, "H141": 0.63, "Ti145": 2.15, "Cl147": -0.7}, "gap_eV": {"r²SCAN+rVV10": 2.44, "HSE06-D3(BJ)": 3.46}, "dipole_e_Å": -0.81, "other_bonds_since_the_reactants": "Zr116–Cl148, O122–Ti145 and O130–H136 formed, and O135–H136 parted"}, {"state": "intermediate 1", "is": "a minimum", "energy_eV": -2.21, "lengths_Å": {"H141–Cl147": 2.39, "Ti145–O135": 1.9, "O135–H141": 0.98, "Ti145–Cl147": 4.86}, "stiff_vibrations_per_cm": [3383, 3407], "bonded_neighbours_Å": {"O135": "H141 0.98, Ti145 1.90, Zr114 2.26", "H141": "O135 0.98", "Ti145": "O122 1.89, O135 1.90, Cl146 2.18, Cl149 2.31, Cl148 2.39", "Cl147": "Zr117 2.59"}, "bader_charges_e": {"O135": -1.29, "H141": 0.68, "Ti145": 2.16, "Cl147": -0.71}, "gap_eV": {"r²SCAN+rVV10": 2.59, "HSE06-D3(BJ)": 3.72}, "dipole_e_Å": -0.55}, {"state": "saddle 2", "is": "a saddle", "energy_eV": -1.82, "lengths_Å": {"H141–Cl147": 1.46, "Ti145–O135": 1.77, "O135–H141": 1.34, "Ti145–Cl147": 3.91}, "angles_deg": {"O135–H141–Cl147": 179, "Ti145–Cl147–H141": 24, "H141–O135–Ti145": 116, "Cl147–Ti145–O135": 40}, "imaginary_wavenumber_per_cm": 358, "stiff_vibrations_per_cm": [3277], "bonded_neighbours_Å": {"O135": "Ti145 1.77, Zr114 2.27", "H141": "Cl147 1.46", "Ti145": "O135 1.77, O122 1.97, Cl146 2.25, Cl149 2.27, Cl148 2.43", "Cl147": "H141 1.46"}, "bader_charges_e": {"O135": -1.13, "H141": 0.5, "Ti145": 2.13, "Cl147": -0.56}, "gap_eV": {"r²SCAN+rVV10": 3.06, "HSE06-D3(BJ)": 4.26}, "dipole_e_Å": -0.63, "other_bonds_since_the_reactants": "Zr116–Cl148, O122–Ti145 and O130–H136 formed, and O135–H136 parted"}, {"state": "the path's end", "is": "a minimum", "energy_eV": -1.86, "lengths_Å": {"H141–Cl147": 1.32, "Ti145–O135": 1.72, "O135–H141": 1.79, "Ti145–Cl147": 4.03}, "stiff_vibrations_per_cm": [2360, 3150], "bonded_neighbours_Å": {"O135": "Ti145 1.72, Zr114 2.29", "H141": "Cl147 1.32", "Ti145": "O135 1.72, O122 1.98, Cl149 2.26, Cl146 2.30, Cl148 2.44", "Cl147": "H141 1.32"}, "bader_charges_e": {"O135": -1.1, "H141": 0.41, "Ti145": 2.12, "Cl147": -0.42}, "gap_eV": {"r²SCAN+rVV10": 3.19, "HSE06-D3(BJ)": 4.43}, "dipole_e_Å": -0.56, "other_bonds_since_the_reactants": "Zr116–Cl148, O122–Ti145 and O130–H136 formed, and O135–H136 parted"}, {"state": "the surface after the step", "is": "a minimum", "lengths_Å": {"Ti145–O135": 1.7}, "stiff_vibrations_per_cm": [3048], "bonded_neighbours_Å": {"O135": "Ti145 1.70, Zr114 2.26", "Ti145": "O135 1.70, O122 2.00, Cl149 2.26, Cl146 2.32, Cl148 2.44"}, "bader_charges_e": {"O135": -1.07, "Ti145": 2.12}, "gap_eV": {"r²SCAN+rVV10": 3.3, "HSE06-D3(BJ)": 4.54}, "band_edges_from_the_vacuum_eV": {"r²SCAN+rVV10": {"highest_filled": -7.39, "lowest_empty": -4.09}, "HSE06-D3(BJ)": {"highest_filled": -8.11, "lowest_empty": -3.57}}, "dipole_e_Å": -0.57, "other_bonds_since_the_reactants": "Zr116–Cl148, O122–Ti145 and O130–H136 formed, and O135–H136 parted"}, {"state": "the leaving gas", "is": "a molecule of HCl", "lengths_Å": {"H141–Cl147": 1.28}, "stiff_vibrations_per_cm": [2972], "bonded_neighbours_Å": {"H141": "Cl147 1.28", "Cl147": "H141 1.28"}, "bader_charges_e": {"H141": 0.29, "Cl147": -0.29}, "homo_lumo_gap_eV": {"r²SCAN+rVV10": 7.8, "HSE06-D3(BJ)": 8.31}}]}, "structures": {"about": "Positions in Å of the reacting groups and the atoms that hold them, with the vacuum along +z. The slab is periodic in its plane, so two bonded atoms may be printed a cell apart. The minima and saddles are r²SCAN+rVV10's.", "the path's start": "Zr114 -1.11 7.10 15.04; Zr116 -1.21 3.54 15.28; O122 -2.52 5.52 16.02; O135 -0.72 6.86 17.23; H141 -0.55 7.66 17.74; Ti145 -2.36 5.85 17.95; Cl146 -4.25 4.89 18.75; Cl147 -3.46 7.92 17.87; Cl148 -1.36 3.62 17.96; Cl149 -1.39 6.22 19.97", "saddle 1": "Zr114 -1.10 7.12 14.99; Zr116 -1.21 3.53 15.27; O122 -2.46 5.65 16.09; O135 -0.59 7.08 17.14; H141 -0.79 7.96 17.66; Ti145 -1.90 5.93 17.94; Cl146 -3.90 6.16 18.92; Cl147 -1.81 8.94 18.78; Cl148 -1.66 3.55 17.92; Cl149 -0.57 5.77 19.76", "saddle 2": "Zr114 -1.10 7.12 14.99; Zr116 -1.22 3.54 15.28; O122 -2.46 5.58 16.02; O135 -0.74 7.18 17.23; H141 -0.78 8.40 17.78; Ti145 -1.91 6.01 17.87; Cl146 -3.67 7.27 18.47; Cl147 -0.83 9.73 18.40; Cl148 -1.55 3.61 17.96; Cl149 -1.01 5.96 19.95", "the path's end": "Zr114 -1.10 7.12 15.01; Zr116 -1.22 3.55 15.28; O122 -2.49 5.59 16.00; O135 -0.68 7.04 17.26; H141 -0.79 8.67 17.98; Ti145 -1.97 6.07 17.84; Cl146 -3.63 7.64 18.11; Cl147 -0.81 9.86 18.57; Cl148 -1.50 3.67 17.96; Cl149 -1.53 6.03 20.06"}, "notes_on_the_results": {"doubts": ["Off the path, the search met a minimum at -2.29 eV in r²SCAN+rVV10, in which bonds have already changed (Zr116–Cl146 and O132–Ti145 formed, and Ti145–Cl146 parted). So there may be an easier way, and no value counts from it.", "By the path's start, O135–H136 parted too. The equation doesn't show that, and the energies include it."]}, "run_times": ["search for the step's paths with the learned potential PET-MAD and D3(BJ) (149 atoms): 4,005 s on 16 vCPUs (Intel Xeon).", "first guesses at the step's saddles with the learned potential PET-MAD and D3(BJ) (149 atoms): 394 s on 16 vCPUs (Intel Xeon).", "searches for saddles and their ends with a learned potential, and not DFT, 3 runs (149 atoms): 34 to 586 s each on one shared H100.", "turning groups about their bonds, with no energies: 5 s on 4 vCPUs (AMD EPYC).", "relaxations with a learned potential, and not DFT, 2 runs (147 to 149 atoms): 34 to 56 s each on one shared H100.", "checks of the proposed structures with the learned potential PET-MAD and D3(BJ), 2 runs (149 atoms): 54 to 523 s each on 8 vCPUs (Intel Xeon).", "r²SCAN+rVV10 relaxation in VASP, with the learned potential PET-MAD choosing the steps, 12 runs (144 to 149 atoms): 419 to 1,199 s each on 32 vCPUs (AMD EPYC, Intel Xeon).", "r²SCAN+rVV10 single point in VASP, after a rough start in RPBE, 17 runs (144 to 149 atoms): 414 to 1,412 s each on 32 vCPUs (AMD EPYC, Intel Xeon).", "r²SCAN+rVV10 relaxation of a molecule in VASP, with the learned potential PET-MAD choosing the steps, 2 runs (2 to 5 atoms): 69 to 191 s each on 8 vCPUs (AMD EPYC).", "r²SCAN+rVV10 single point of a molecule in VASP, after a rough start in RPBE, 2 runs (2 to 5 atoms): 87 to 210 s each on 8 vCPUs (AMD EPYC, Intel Xeon).", "r²SCAN+rVV10 search for saddles and their ends in VASP, with the learned potential PET-MAD choosing the steps, 3 runs (149 atoms): 13,108 to 30,482 s each on 32 vCPUs (AMD EPYC).", "search for the lowest product with the learned potential PET-MAD and D3(BJ) (149 atoms): 758 s on 16 vCPUs (AMD EPYC).", "relaxations with the learned potential PET-MAD and D3(BJ) (147 atoms): 112 s on 16 vCPUs (Intel Xeon).", "rev-vdW-DF2 single point in VASP, after a rough start in RPBE, 9 runs (144 to 149 atoms): 433 to 1,342 s each on 16 vCPUs (AMD EPYC, Intel Xeon).", "RPBE single point in VASP, after a rough start in RPBE, 9 runs (144 to 149 atoms): 316 to 937 s each on 16 vCPUs (AMD EPYC, Intel Xeon).", "HSE06-D3(BJ) single point in VASP, after a rough start in RPBE, 9 runs (144 to 149 atoms): 1,101 to 8,852 s each on 32 vCPUs (AMD EPYC, Intel Xeon).", "rev-vdW-DF2 single point of a molecule in VASP, after a rough start in RPBE, 2 runs (2 to 5 atoms): 39 to 841 s each on 8 vCPUs (AMD EPYC, Intel Xeon).", "RPBE single point of a molecule in VASP, after a rough start in RPBE, 2 runs (2 to 5 atoms): 19 to 155 s each on 8 vCPUs (AMD EPYC, Intel Xeon).", "HSE06-D3(BJ) single point of a molecule in VASP, after a rough start in RPBE, 2 runs (2 to 5 atoms): 25 to 67 s each on 8 vCPUs (AMD EPYC, Intel Xeon).", "r²SCAN+rVV10 force constants by finite differences in VASP, 8 runs (144 to 149 atoms): 4,985 to 11,942 s each on 32 vCPUs (AMD EPYC, Intel Xeon).", "r²SCAN+rVV10 force constants by finite differences in VASP, 2 runs (2 to 5 atoms): 291 to 1,065 s each on 8 vCPUs (Intel Xeon)."]}